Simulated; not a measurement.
{"formula": "Y7Pt2Bi2", "space_group": "Imm2", "property": "Bader charges", "method": {"name": "r²SCAN, with Bader's analysis of the density", "program": "our DFT code", "known_error": "In our tests on over 100 crystals, our DFT code's and VASP's mean charges of an element differed by 0.01 e in the median, and by about 0.3 e at most, in perchlorates, where our DFT code's match a calculation with all the electrons."}, "notes": ["Sites are numbered by element in the order of the structure's list, and are given only where an element's atoms differ by 0.05 e or more.", "A Bader charge is not an oxidation state: in a salt it's usually smaller, and in an alloy it also counts how the atoms share the space.", "Our own script averages the atoms' charges, and gives any maximum of the density on a bond between two like atoms of a non-metal or metalloid to those atoms.", "Electrons between the atoms, as in an electride, count as an atom's unless the density has a maximum there.", "The values leave out spin–orbit coupling.", "The remaining notes are on the crystal's structure and ground state.", "r²SCAN can give a metal moments that are too large, or that the real one lacks, and can choose the wrong order."], "structure": {"cell": {"a": 4.029, "b": 15.884, "c": 9.7}, "sites": [["Y", "2a", 0, 0, 0], ["Y", "4d", 0, 0.1267, 0.411], ["Y", "4d", 0, 0.3126, 0.6195], ["Y", "4d", 0, 0.3564, 0.2646], ["Pt", "4d", 0, 0.2392, 0.923], ["Bi", "2a", 0, 0, 0.6645], ["Bi", "2b", 0, 0.5, 0.7522]], "relaxed_in": "r²SCAN", "starting_structure": "a calculated one from the Alexandria database"}, "values": {"mean_charges_e": {"Y": 1.45, "Pt": -3.11, "Bi": -1.97}, "charges_of_unlike_sites_e": {"Y1": 1.28, "Y2": 1.57, "Y3": 1.41, "Y4": 1.47, "Bi1": -1.91, "Bi2": -2.04}, "mean_basin_volumes_Å3": {"Y": 19.5, "Pt": 42.5, "Bi": 44.3}}, "ground_state": {"method": "r²SCAN", "program": "our DFT code", "energy_above_hull_meV_per_atom": 56, "magnetic_order": "antiferromagnetic"}, "run_times": {"this_property": ["Our DFT code, r²SCAN single point with Bader charges (22 atoms, 144 k-points, spin-polarised): 3.6 min on 16 vCPUs (AMD EPYC)."]}}